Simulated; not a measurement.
{"material": "amorphous SiO₂/largely crystalline HfO₂ with an oxide layer of 75% Ta and 25% Al", "family": "dipole layers between amorphous silica and largely crystalline hafnia", "design": {"dopant": "Al", "codopant": "Ta", "share": 75}, "added_cations_1e14_per_cm2": {"Al": 1.81, "Ta": 5.44}, "method": "Learned potentials made this structure. NEP89 quenched the two films, and PET-MAD relaxed them, and then, with every mass set to 25 u, melted the middle of the stack at 5000 K, held it at 3200 K for 4.5 ps, cooled it to 1400 K in 9 ps and then to 100 K, and relaxed it. r²SCAN at 500 eV (PAW, Γ point, dipole correction) then relaxed it for up to 12 steps, towards 0.12 eV/Å. Atoms tagged 0 stayed where the potentials put them, and those tagged 2 moved as one body. The undoped stacks' and crystalline oxides' values were calculated beforehand in the DFT code, with the same PAW files. A threshold shift is the vacuum step of a blank, which is the same stack with a layer of HfO₂, less this stack's.", "check_against_measurements": "This method missed its check: for six elements, differences between mean shifts were 0.32 V off, where 0.25 was allowed and predicting no change gives 0.44. That supports a large change's direction, and not its size. The other quantities are unchecked. Measured with Al alone, in other stacks: +40 mV for each 10¹⁴/cm² (Suarez-Segovia et al., IEEE Electron Device Letters), and +0.12 V for 0.56 nm of its oxide (Zheng et al., IEEE Transactions on Electron Devices, 2022).", "limits": "There is no silicon channel, gate metal or fixed charge, and the layer was put at the interface by hand. The potentials have no explicit long-range electrostatics. PET-MAD's energies favour large dipoles more than r²SCAN's do, so it probably exaggerates differences between layers. The slab's free faces can set its gap. The melt's height is fixed by an assumed volume for each oxide, which the added thickness mostly repeats.", "note": "This is one small glass. Its step scatters from glass to glass by 0.6 to 1.2 V, depending on the layer, so only the mean of many is a prediction. A state's shares are as the DFT code divides it among the atoms, and another division would give other shares.", "zero_of_the_shifts": "The blank only adds HfO₂ to HfO₂, which should shift nothing, yet its vacuum step lies 0.26 ± 0.05 V from that of the stack with no layer, for an unknown cause. So the zero of these shifts is unsure by about that much, and those from the blank were mostly more negative than the measured ones.", "threshold_shift_of_all_cells_V": {"mean": 0.017, "standard_error": 0.079, "cells": 126, "mean_from_the_stack_with_no_layer": 0.278}, "r2SCAN": {"vacuum_step_hafnia_less_silica_eV": -2.756, "slab_gap_eV": 3.047, "highest_filled_state_shares": {"O": 0.96, "Si": 0.03, "Hf": 0.0, "Ta": 0.0, "Al": 0.01}, "lowest_empty_state_shares": {"O": 0.36, "Si": 0.0, "Hf": 0.12, "Ta": 0.52, "Al": 0.0}, "threshold_shift_V": 0.966, "largest_force_left_eV_per_angstrom": 0.047, "dopants": {"Al": {"effective_coordination_number": 4.33, "oxygen_bond_angstrom": 1.8, "share_of_its_oxygens_on_Si": 0.33, "share_of_its_oxygens_on_Hf": 0.44}, "Ta": {"effective_coordination_number": 5.34, "oxygen_bond_angstrom": 1.961, "share_of_its_oxygens_on_Si": 0.11, "share_of_its_oxygens_on_Hf": 0.7}}, "Si_O_Si_bridges": 44, "oxygens_on_one_Si": 8, "O_O_bonds": 0}, "structure_from_the_learned_potentials": {"cell_angstrom": [10.5, 10.5, 29.0], "elements": "O O Si O Si O Si O O O O Si O Si O O Si O O O O O O Si O O O O Si O O O Si Si Si O O Si O O Si O Si O O Si Si O O Si O Si Si O Si Si O O O O O O O O O O O Si O O Si Si Hf O O Hf O Hf Hf O O O O O O Hf O Hf O O O O O Hf Hf O Hf Hf O O Hf Hf O O Hf Hf Hf O O Hf O Hf O O O O O O Hf Hf O O O Hf O Hf O O O O O O O O O O O O Hf O O O Hf Hf O Ta Al Ta O O O O Ta Ta Ta O O O O Al O O O Ta O O O O O O", "tags": "11100011000100101010111111001111011110100100110001010000101110011011010122222211221222221121222212211121121121211122221212121121112111112112112111111111111111111111111111", "positions_angstrom": [[7.276, 2.715, 10.436], [3.884, 5.754, 9.88], [0.483, 5.962, 10.464], [10.055, 2.446, 8.839], [4.059, 4.326, 5.889], [10.076, 6.903, 7.681], [4.548, 7.025, 10.731], [7.921, 0.646, 12.146], [9.13, 8.247, 5.802], [6.52, 6.773, 7.644], [8.006, 0.011, 5.734], [3.117, 8.57, 12.841], [5.602, 4.932, 5.823], [1.937, 6.441, 5.581], [1.125, 7.242, 9.619], [5.473, 0.71, 6.472], [6.531, 6.776, 13.275], [7.048, 4.171, 7.876], [7.866, 6.77, 12.316], [9.766, 10.467, 7.587], [9.096, 0.256, 9.983], [5.428, 7.913, 9.679], [1.586, 8.892, 13.08], [2.932, 1.515, 9.323], [5.136, 3.561, 9.336], [9.386, 5.719, 10.37], [3.003, 5.303, 5.043], [2.064, 6.485, 7.206], [9.295, 10.427, 11.556], [7.443, 3.014, 13.063], [2.787, 3.185, 9.504], [5.371, 6.712, 12.127], [3.913, 1.186, 6.316], [8.02, 6.416, 10.735], [6.7, 3.915, 9.471], [4.053, 9.914, 12.711], [0.721, 6.397, 11.986], [9.46, 9.825, 6.097], [6.884, 5.33, 10.264], [7.665, 1.368, 7.929], [1.809, 9.397, 5.839], [7.966, 7.728, 9.753], [6.841, 5.403, 6.821], [6.835, 9.361, 7.848], [9.498, 8.885, 11.921], [0.785, 2.966, 9.859], [6.793, 7.977, 8.703], [0.389, 10.054, 5.313], [3.007, 0.001, 5.606], [4.039, 0.83, 11.923], [3.948, 2.685, 5.597], [3.8, 4.395, 8.988], [1.074, 7.456, 8.042], [0.328, 6.162, 5.276], [9.141, 1.09, 8.603], [9.542, 6.713, 6.154], [2.708, 1.635, 12.397], [3.537, 4.511, 7.37], [3.953, 0.72, 10.277], [5.443, 1.608, 12.162], [0.932, 4.625, 9.624], [3.166, 1.264, 7.761], [1.465, 8.93, 7.401], [0.626, 3.062, 11.493], [3.316, 7.827, 11.402], [2.218, 7.992, 5.077], [0.091, 0.67, 12.189], [7.013, 1.968, 11.9], [8.254, 5.712, 6.041], [1.419, 1.349, 9.791], [6.946, 0.243, 6.978], [1.094, 1.883, 12.504], [9.844, 8.847, 23.519], [2.84, 2.35, 21.951], [8.089, 4.754, 23.946], [8.092, 0.94, 22.431], [9.838, 2.352, 21.948], [4.591, 0.94, 22.434], [4.398, 5.251, 18.451], [8.052, 3.823, 20.068], [2.84, 7.597, 21.934], [1.092, 9.992, 23.951], [1.012, 9.079, 20.055], [8.095, 9.996, 23.952], [9.842, 5.07, 22.132], [6.342, 8.848, 23.523], [6.34, 10.324, 22.142], [1.093, 6.185, 22.414], [1.528, 8.064, 16.211], [6.71, 7.026, 18.035], [4.588, 9.995, 23.957], [1.099, 6.426, 20.223], [9.847, 7.598, 21.932], [2.842, 3.603, 23.532], [6.341, 3.606, 23.527], [8.089, 2.31, 23.903], [2.804, 2.66, 19.825], [9.84, 3.604, 23.53], [9.843, 10.324, 22.136], [7.713, 10.3, 16.516], [4.425, 10.478, 18.329], [6.784, 8.459, 16.41], [4.593, 2.308, 23.908], [6.128, 2.988, 15.645], [6.331, 7.99, 19.819], [1.092, 0.939, 22.43], [8.045, 5.295, 18.536], [8.773, 7.739, 16.315], [1.092, 7.549, 23.89], [9.819, 7.87, 19.836], [1.092, 4.748, 23.948], [9.754, 2.689, 19.89], [4.482, 3.768, 19.992], [2.656, 4.159, 18.295], [6.342, 5.071, 22.126], [8.094, 7.555, 23.885], [6.337, 2.35, 21.947], [2.844, 5.068, 22.134], [2.804, 7.94, 19.812], [8.092, 6.188, 22.412], [4.224, 5.781, 16.429], [4.593, 4.752, 23.948], [8.062, 6.512, 20.254], [2.841, 8.846, 23.522], [1.046, 3.785, 20.077], [8.174, 0.071, 18.638], [1.087, 2.305, 23.904], [4.619, 6.485, 20.096], [9.914, 1.286, 18.425], [9.906, 6.534, 18.35], [6.344, 7.601, 21.933], [2.642, 9.396, 18.288], [2.607, 1.326, 18.317], [4.671, 1.249, 20.024], [8.177, 9.045, 20.04], [0.767, 5.295, 16.542], [4.595, 7.554, 23.885], [9.852, 4.106, 18.376], [6.307, 2.761, 19.803], [2.842, 10.322, 22.138], [6.545, 7.901, 14.476], [4.511, 8.984, 19.973], [4.592, 6.187, 22.413], [10.181, 1.343, 15.331], [8.455, 2.212, 15.665], [7.462, 3.87, 14.742], [0.193, 7.893, 12.748], [10.341, 8.874, 16.035], [0.803, 2.256, 14.064], [0.768, 0.169, 16.618], [1.091, 1.204, 20.3], [9.946, 9.257, 18.108], [1.092, 0.072, 18.655], [3.358, 7.378, 16.071], [0.978, 5.199, 18.587], [5.128, 0.702, 16.694], [8.141, 5.116, 16.441], [8.104, 1.25, 20.347], [9.4, 4.606, 14.337], [6.708, 1.482, 16.427], [6.353, 9.556, 18.453], [9.811, 10.034, 14.668], [10.285, 7.364, 14.474], [9.747, 5.854, 15.599], [7.017, 1.763, 18.183], [4.665, 8.509, 16.722], [6.232, 4.378, 18.39], [3.559, 7.698, 14.222], [6.526, 5.382, 14.114], [2.668, 6.692, 18.211]]}, "structure_after_r2SCAN": {"cell_angstrom": [10.5, 10.5, 29.0], "elements": "O O Si O Si O Si O O O O Si O Si O O Si O O O O O O Si O O O O Si O O O Si Si Si O O Si O O Si O Si O O Si Si O O Si O Si Si O Si Si O O O O O O O O O O O Si O O Si Si Hf O O Hf O Hf Hf O O O O O O Hf O Hf O O O O O Hf Hf O Hf Hf O O Hf Hf O O Hf Hf Hf O O Hf O Hf O O O O O O Hf Hf O O O Hf O Hf O O O O O O O O O O O O Hf O O O Hf Hf O Ta Al Ta O O O O Ta Ta Ta O O O O Al O O O Ta O O O O O O", "tags": "11100011000100101010111111001111011110100100110001010000101110011011010122222211221222221121222212211121121121211122221212121121112111112112112111111111111111111111111111", "positions_angstrom": [[7.248, 2.623, 10.319], [3.81, 5.784, 9.802], [0.521, 5.93, 10.416], [10.055, 2.446, 8.839], [4.059, 4.326, 5.889], [10.076, 6.903, 7.681], [4.48, 7.055, 10.609], [7.869, 0.602, 12.105], [9.13, 8.247, 5.802], [6.52, 6.773, 7.644], [8.006, 0.011, 5.734], [3.109, 8.644, 12.678], [5.602, 4.932, 5.823], [1.937, 6.441, 5.581], [1.124, 7.249, 9.616], [5.473, 0.71, 6.472], [6.427, 6.751, 13.094], [7.048, 4.171, 7.876], [7.804, 6.778, 12.233], [9.766, 10.467, 7.587], [9.068, 0.254, 9.964], [5.418, 7.936, 9.629], [1.58, 8.979, 12.932], [2.921, 1.507, 9.312], [5.109, 3.585, 9.349], [9.424, 5.703, 10.403], [3.003, 5.303, 5.043], [2.064, 6.485, 7.206], [9.276, 10.436, 11.524], [7.493, 3.066, 12.843], [2.77, 3.176, 9.508], [5.262, 6.655, 11.985], [3.913, 1.186, 6.316], [8.034, 6.376, 10.68], [6.684, 3.883, 9.438], [4.08, 9.952, 12.671], [0.839, 6.365, 11.928], [9.46, 9.825, 6.097], [6.918, 5.268, 10.253], [7.665, 1.368, 7.929], [1.809, 9.397, 5.839], [7.98, 7.692, 9.719], [6.841, 5.403, 6.821], [6.835, 9.361, 7.848], [9.516, 8.885, 11.819], [0.798, 2.961, 9.831], [6.793, 7.977, 8.703], [0.389, 10.054, 5.313], [3.007, 0.001, 5.606], [4.029, 0.881, 11.91], [3.948, 2.685, 5.597], [3.77, 4.392, 8.972], [1.074, 7.456, 8.042], [0.328, 6.162, 5.276], [9.141, 1.09, 8.603], [9.542, 6.713, 6.154], [2.682, 1.641, 12.409], [3.537, 4.511, 7.37], [3.952, 0.741, 10.275], [5.431, 1.657, 12.148], [0.936, 4.616, 9.548], [3.166, 1.264, 7.761], [1.465, 8.93, 7.401], [0.652, 3.1, 11.467], [3.291, 7.952, 11.225], [2.218, 7.992, 5.077], [0.049, 0.72, 12.142], [6.997, 1.936, 11.793], [8.254, 5.712, 6.041], [1.413, 1.334, 9.786], [6.946, 0.243, 6.978], [1.067, 1.912, 12.486], [9.838, 8.785, 23.1], [2.834, 2.287, 21.531], [8.083, 4.691, 23.527], [8.087, 0.877, 22.012], [9.833, 2.29, 21.528], [4.585, 0.877, 22.015], [4.416, 5.182, 18.052], [8.058, 3.748, 19.683], [2.835, 7.535, 21.515], [1.086, 9.929, 23.532], [1.009, 9.002, 19.669], [8.089, 9.934, 23.533], [9.837, 5.008, 21.712], [6.337, 8.786, 23.104], [6.335, 10.262, 21.723], [1.088, 6.123, 21.995], [1.493, 7.963, 15.934], [6.669, 6.953, 17.679], [4.583, 9.933, 23.538], [1.078, 6.356, 19.815], [9.841, 7.536, 21.512], [2.837, 3.541, 23.113], [6.336, 3.544, 23.108], [8.084, 2.248, 23.484], [2.822, 2.596, 19.408], [9.835, 3.542, 23.11], [9.838, 10.262, 21.716], [7.714, 10.286, 16.179], [4.428, 10.393, 17.909], [6.74, 8.459, 16.088], [4.588, 2.246, 23.488], [6.029, 2.933, 15.315], [6.328, 7.938, 19.428], [1.086, 0.876, 22.01], [8.037, 5.228, 18.183], [8.707, 7.73, 15.97], [1.086, 7.487, 23.471], [9.817, 7.804, 19.414], [1.087, 4.685, 23.528], [9.768, 2.616, 19.448], [4.48, 3.712, 19.608], [2.682, 4.076, 17.891], [6.336, 5.009, 21.707], [8.089, 7.493, 23.466], [6.332, 2.288, 21.528], [2.838, 5.006, 21.714], [2.818, 7.869, 19.425], [8.087, 6.126, 21.993], [4.221, 5.713, 16.076], [4.588, 4.69, 23.529], [8.077, 6.458, 19.861], [2.836, 8.784, 23.103], [1.058, 3.716, 19.662], [8.168, 0.013, 18.239], [1.082, 2.242, 23.485], [4.605, 6.423, 19.708], [9.924, 1.298, 17.849], [9.906, 6.478, 17.91], [6.338, 7.539, 21.514], [2.65, 9.311, 17.928], [2.641, 1.244, 17.936], [4.663, 1.19, 19.648], [8.182, 8.981, 19.642], [0.8, 5.19, 16.174], [4.59, 7.492, 23.466], [9.845, 4.049, 17.986], [6.295, 2.706, 19.41], [2.836, 10.26, 21.719], [6.404, 7.93, 14.223], [4.511, 8.927, 19.592], [4.587, 6.125, 21.993], [10.149, 1.384, 15.333], [8.374, 2.233, 15.436], [7.388, 3.874, 14.522], [0.267, 7.909, 12.524], [10.323, 8.838, 15.669], [0.747, 2.288, 14.052], [0.906, 0.024, 16.284], [1.02, 1.146, 19.865], [9.931, 9.224, 17.746], [1.121, -0.03, 18.256], [3.328, 7.315, 15.794], [0.999, 5.124, 18.178], [5.144, 0.543, 16.253], [8.136, 5.085, 16.132], [8.167, 1.186, 19.925], [9.356, 4.664, 14.032], [6.682, 1.428, 16.043], [6.362, 9.508, 18.102], [9.761, 10.147, 14.48], [10.273, 7.388, 14.204], [9.75, 5.851, 15.309], [6.932, 1.676, 17.818], [4.618, 8.439, 16.51], [6.238, 4.301, 18.009], [3.535, 7.675, 13.972], [6.416, 5.384, 13.965], [2.654, 6.601, 17.846]]}, "run_times": ["melt and quench of 2 cells with the learned potential PET-MAD, 64 runs (170 atoms): 2,696 to 5,265 s each on 4 vCPUs (AMD EPYC, Intel Xeon).", "r²SCAN relaxation, 128 runs (170 atoms): 122 to 1,030 s each on 16 vCPUs (AMD EPYC, Intel Xeon).", "HSE06 single point, 4 runs (170 atoms): 577 to 1,175 s each on 16 vCPUs (Intel Xeon)."]}